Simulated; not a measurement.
{"formula": "Al8Ge", "space_group": "I4/mmm", "property": "surface energy and work function", "of": {"face": "(1 0 0)", "terminations": ["Al2Ge, with 3 Al at 1.42 Å beneath it as cut", "3 Al, with 3 Al at 1.40 Å beneath it as cut"]}, "method": {"name": "r²SCAN on a slab", "program": "dft", "known_error": "In our r²SCAN tests, work functions were 0.2 eV too low on average and up to 0.7 (37 faces of 16 crystals), and five elements' mean surface energies within 21% of measurement; compounds' are untested."}, "notes": ["The surface stress is rough: in our test on one face of a metal, it went from 0.8 to 1.9 N/m with the mesh and the thickness.", "The cut breaks 38.0 Al–Al (2.80 to 2.86 Å) and 14.6 Al–Ge (2.84 to 2.85 Å) bonds per nm², for the two new faces together.", "The slab's two sides differ, so its energy and stress are their means, and any pair of numbers is in the order of the terminations.", "The slab is bare and stoichiometric. A learned potential (PET-OMat) chose its cut and starting positions, from which r²SCAN relaxed it, with its middle held. A reconstruction may have been missed, and no other thickness was tried."], "structure": {"cell": {"a": 8.491, "c": 4.024}, "sites": [["Al", "8h", 0.3313, 0.3313, 0], ["Al", "8i", 0.335, 0, 0], ["Ge", "2a", 0, 0, 0]], "relaxed_in": "r²SCAN", "starting_structure": "a calculated one from the Alexandria database", "slab": {"atoms": 27, "thickness_A": 12.7, "surface_cell": {"a": 4.02, "b": 8.49, "gamma": 90.0}}}, "values": {"mean_surface_energy_J_per_m2": 0.91, "work_function_eV": [4.19, 4.09], "mean_tensile_surface_stress_averaged_over_directions_N_per_m": 0.9, "outer_atoms_move_out_from_slab_middle_A": [{"Al": -0.15, "Ge": -0.17}, {"Al": -0.09}]}, "ground_state": {"method": "r²SCAN", "program": "dft", "energy_above_hull_meV_per_atom": 68, "magnetic_order": "none"}, "notes_on_the_results": {"notes": ["Another cut of this face gives 0.92 J/m², as the mean of its two sides.", "Another cut of this face gives 0.92 J/m²."]}, "run_times": {"this_property": ["The learned potential PET-OMat, first guess at the structure, which DFT may not use (9 atoms): 9 s on 4 vCPUs (Intel Xeon).", "The learned potential PET-OMat, screening and relaxations of candidate slabs, 3 runs (at most 112 atoms): from 68 s (1 face) to 5.4 min (13 faces) on 16 vCPUs (AMD EPYC), summing to 8.2 min.", "r²SCAN relaxation in a fixed cell, 4 runs (cell with vacuum): from 19 s (45 atoms, 25 k-points, 4 steps) to 45 s (54 atoms, 20 k-points, 5 steps) on 16 vCPUs (AMD EPYC), summing to 2.3 min.", "r²SCAN relaxation in a fixed cell, 2 runs (27 atoms, cell with vacuum, 4 steps): 37 s (45 k-points) and 2.4 min (81 k-points) on 4 vCPUs.", "r²SCAN single point, 6 runs: from 32 s (9 atoms, 1,372 k-points) to 2.2 min (45 atoms, 49 k-points, cell with vacuum) on 4 vCPUs, summing to 8.4 min.", "r²SCAN single point, 6 runs: from 23 s (18 atoms, 770 k-points) to 64 s (54 atoms, 56 k-points, cell with vacuum) on 16 vCPUs (AMD EPYC), summing to 4.3 min.", "Together these used 4.7 vCPU-hours.", "These runs were for 6 cuts of its faces together."]}}